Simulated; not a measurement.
{"formula": "ScGe3", "space_group": "Cmcm", "property": "shifts of the vibrations at Γ with pressure", "method": {"name": "harmonic modes at Γ, from force constants by perturbation theory in r²SCAN, in cells with 2% less and more volume, with the shape and atoms relaxed", "program": "The DFT code, with our own scripts for the modes and their slopes", "known_error": "In our only test on a metal, Sb, the slope was nearly twice the measured one, while in 14 insulators without moments, half of 62 measured slopes, all under 10 cm⁻¹ per GPa, were met within 0.4."}, "notes": ["A Grüneisen parameter is −d ln ν/d ln V, and a slope is that times the frequency over the bulk modulus, both at zero pressure and 0 K.", "In our tests, two codes' Grüneisen parameters differed by up to 0.15 for lines above 170 cm⁻¹, and mostly by up to 0.4 for those from 90 to 150, and none under 90 was compared. For a line near 90 cm⁻¹ that pressure softens fast, they were −5.9 and −4.4.", "In our tests on 20 non-magnetic metals in r²SCAN, 1.5 times the k-points along each axis changed the highest line's Grüneisen parameter by 3% or less in 18, and by 10 and 14% in the other two.", "The k-points can move a metal's low modes far: in our tests a denser mesh raised one by half in one metal, and made a large imaginary one real in another."], "caution": "Some of these results are doubtful; see the notes after them.", "structure": {"cell": {"a": 3.878, "b": 19.889, "c": 3.831}, "sites": [["Sc", "4c", 0, 0.0812, 0.25], ["Ge", "4c", 0, 0.4585, 0.25], ["Ge", "4c", 0, 0.6865, 0.25], ["Ge", "4c", 0, 0.812, 0.25]], "relaxed_in": "r²SCAN", "starting_structure": "a calculated one from the Alexandria database"}, "values": {"highest_mode_slope_cm-1_per_GPa": 4.6, "highest_mode_gruneisen_parameter": 1.5, "least_gruneisen_parameter_of_modes_from_50_cm-1": 0.8, "modes": [{"frequency_cm-1": 71, "symmetry": "B3g", "allowed_in": "Raman", "gruneisen_parameter": 0.8, "slope_cm-1_per_GPa": 0.7, "kinetic_energy_and_motion": "Ge 98%"}, {"frequency_cm-1": 72, "symmetry": "B1g", "allowed_in": "Raman", "gruneisen_parameter": 0.8, "slope_cm-1_per_GPa": 0.7, "kinetic_energy_and_motion": "Ge 97%"}, {"frequency_cm-1": 79, "symmetry": "B3u", "allowed_in": "infrared", "gruneisen_parameter": 2.5, "slope_cm-1_per_GPa": 2.3, "kinetic_energy_and_motion": "Ge 89%"}, {"frequency_cm-1": 81, "symmetry": "B1u", "allowed_in": "infrared", "gruneisen_parameter": 2.2, "slope_cm-1_per_GPa": 2.1, "kinetic_energy_and_motion": "Ge 90%"}, {"frequency_cm-1": 110, "symmetry": "B1g", "allowed_in": "Raman", "gruneisen_parameter": 1.9, "slope_cm-1_per_GPa": 2.5, "kinetic_energy_and_motion": "Ge 80%, Sc 20%"}, {"frequency_cm-1": 114, "symmetry": "B2u", "allowed_in": "infrared", "gruneisen_parameter": 1.6, "slope_cm-1_per_GPa": 2.1, "kinetic_energy_and_motion": "Ge 99%"}, {"frequency_cm-1": 118, "symmetry": "Ag", "allowed_in": "Raman", "gruneisen_parameter": 1.2, "slope_cm-1_per_GPa": 1.7, "kinetic_energy_and_motion": "Ge 100%"}, {"frequency_cm-1": 132, "symmetry": "B3u", "allowed_in": "infrared", "gruneisen_parameter": 2.8, "slope_cm-1_per_GPa": 4.3, "kinetic_energy_and_motion": "Ge 100%; stretches Ge–Ge"}, {"frequency_cm-1": 138, "symmetry": "B1u", "allowed_in": "infrared", "gruneisen_parameter": 2.5, "slope_cm-1_per_GPa": 4.0, "kinetic_energy_and_motion": "Ge 100%; stretches Ge–Ge"}, {"frequency_cm-1": 141, "symmetry": "B3g", "allowed_in": "Raman", "gruneisen_parameter": 2.4, "slope_cm-1_per_GPa": 4.0, "kinetic_energy_and_motion": "Ge 79%, Sc 21%; stretches Ge–Ge"}, {"frequency_cm-1": 141, "symmetry": "B1g", "allowed_in": "Raman", "gruneisen_parameter": 3.0, "slope_cm-1_per_GPa": 4.9, "kinetic_energy_and_motion": "Ge 100%; stretches Ge–Ge"}, {"frequency_cm-1": 176, "symmetry": "Ag", "allowed_in": "Raman", "gruneisen_parameter": 1.61, "slope_cm-1_per_GPa": 3.3, "kinetic_energy_and_motion": "Sc 59%, Ge 41%"}, {"frequency_cm-1": 176, "symmetry": "B3g", "allowed_in": "Raman", "gruneisen_parameter": 1.62, "slope_cm-1_per_GPa": 3.3, "kinetic_energy_and_motion": "Ge 58%, Sc 42%; stretches Ge–Ge"}, {"frequency_cm-1": 203, "symmetry": "Ag", "allowed_in": "Raman", "gruneisen_parameter": 1.01, "slope_cm-1_per_GPa": 2.4, "kinetic_energy_and_motion": "Ge 94%; stretches Ge–Ge"}, {"frequency_cm-1": 206, "symmetry": "B2u", "allowed_in": "infrared", "gruneisen_parameter": 1.81, "slope_cm-1_per_GPa": 4.3, "kinetic_energy_and_motion": "Sc 73%, Ge 27%"}, {"frequency_cm-1": 217, "symmetry": "B2u", "allowed_in": "infrared", "gruneisen_parameter": 0.99, "slope_cm-1_per_GPa": 2.5, "kinetic_energy_and_motion": "Ge 91%; stretches Ge–Ge"}, {"frequency_cm-1": 228, "symmetry": "B1g", "allowed_in": "Raman", "gruneisen_parameter": 2.16, "slope_cm-1_per_GPa": 5.8, "kinetic_energy_and_motion": "Sc 76%, Ge 24%"}, {"frequency_cm-1": 229, "symmetry": "B1u", "allowed_in": "infrared", "gruneisen_parameter": 2.13, "slope_cm-1_per_GPa": 5.7, "kinetic_energy_and_motion": "Sc 72%, Ge 28%"}, {"frequency_cm-1": 249, "symmetry": "B3u", "allowed_in": "infrared", "gruneisen_parameter": 2.14, "slope_cm-1_per_GPa": 6.2, "kinetic_energy_and_motion": "Sc 72%, Ge 28%"}, {"frequency_cm-1": 255, "symmetry": "B3g", "allowed_in": "Raman", "gruneisen_parameter": 1.8, "slope_cm-1_per_GPa": 5.4, "kinetic_energy_and_motion": "Ge 64%, Sc 36%; stretches Ge–Ge"}, {"frequency_cm-1": 261, "symmetry": "Ag", "allowed_in": "Raman", "gruneisen_parameter": 1.5, "slope_cm-1_per_GPa": 4.6, "kinetic_energy_and_motion": "Ge 65%, Sc 35%"}], "bulk_modulus_GPa": 86, "percent_change_of_axes_for_1_percent_of_volume": {"a": 0.36, "b": 0.37, "c": 0.27}}, "ground_state": {"method": "r²SCAN", "program": "dft", "energy_above_hull_meV_per_atom": 63, "magnetic_order": "none"}, "notes_on_the_results": {"notes": ["If it's really a metal, free electrons largely hide the infrared lines.", "A separate calculation of its harmonic spectrum, by frozen waves, found no imaginary mode at its own wavevectors."]}, "run_times": {"this_property": ["r²SCAN relaxation in a fixed cell, 6 runs (8 atoms, 640 k-points): from 7 s (2 steps) to 19 s (3 steps) on 16 vCPUs, summing to 86 s.", "r²SCAN DFPT Γ-point phonons with their ground state, 3 runs (8 atoms, 640 k-points): 18 to 25 min each on 16 vCPUs (Intel Xeon), summing to 62 min.", "Together these used 17 vCPU-hours."]}}